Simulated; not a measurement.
{"formula": "LaNiN", "space_group": "P4_2/mmc", "property": "orbital make-up of the electronic states", "method": {"name": "r²SCAN, with Löwdin's projections of the states", "program": "our DFT code", "known_error": "In our tests on 61 crystals, our DFT code and VASP agreed within 0.05 eV on a centre and 1 point on a share nine times in ten, but another choice of orbitals often changes a share by 10 to 60% of itself, and typically moves a centre by 0.1 eV, or by 0.3 for an early metal's d and 0.7 for a metal's p."}, "notes": ["Our DFT code projects the states on free atoms' orbitals, made orthogonal by Löwdin's method, and our own script averages over energy, so counts and shares are approximate.", "A shell's centre is the mean energy of the middle 80% of its filled states, over all its element's atoms, and its marks are the means around their 10% and 90% points. Its count includes its share of the bonds, so a formally empty shell has one too.", "What a shell has below the lowest energy that is counted, as in the 2s bands of N, O and F, is left out, so its count can be short.", "Energies are from the Fermi level, and states are counted down to −12 eV. A shell may have gaps between its marks, so its centre is a mean and needn't be a level. Weight in a distant band can pull a mark far out, and the centre too.", "Densities of states are of both spins, and are converged to about 5%, except beside narrow peaks and in dips. Those at the Fermi level are averaged over about 0.1 eV, so beside a steep edge they take in its tail.", "The rest of the states lies in shells that aren't named, such as most elements' outer s, or in no orbital, as between the atoms. Most metals' empty p shells aren't projected on, so their neighbours' counts and shares take in part of that weight.", "The d shell of La is wide enough to take in part of the neighbours' states, so its weight in the filled states and at the Fermi level can be too high.", "The f shell of La is empty in the free atom, so its count is mixed in from other states, and its weight in the filled states and at the Fermi level depends much on the projection."], "structure": {"cell": {"a": 3.69, "c": 7.244}, "sites": [["La", "2e", 0, 0, 0.25], ["Ni", "2b", 0.5, 0.5, 0], ["N", "2c", 0, 0.5, 0]], "relaxed_in": "r²SCAN", "starting_structure": "a calculated one, made by putting other elements into a structure from the Materials Project or the Crystallography Open Database and relaxing it with the learned potential PET-OMat"}, "values": {"filled_shells": {"La 5d": {"electrons_per_atom": 1.8, "centre_eV": -2.99, "lower_mark_eV": -5.2, "upper_mark_eV": -0.8}, "La 4f": {"electrons_per_atom": 0.2, "centre_eV": -2.32, "lower_mark_eV": -4.9, "upper_mark_eV": -0.4}, "Ni 3d": {"electrons_per_atom": 8.7, "centre_eV": -2.03, "lower_mark_eV": -4.1, "upper_mark_eV": -0.8}, "N 2p": {"electrons_per_atom": 4.1, "centre_eV": -4.26, "lower_mark_eV": -6.1, "upper_mark_eV": -1.5}}, "states_at_the_fermi_level_per_eV_per_atom": 0.33, "mean_states_per_eV_per_atom_in_ranges_from_the_fermi_level": {"−1.5 to 0 eV": 0.69, "−0.3 to 0 eV": 0.58, "0 to 0.3 eV": 0.26, "0 to 1.5 eV": 0.59}, "shares_at_the_fermi_level_percent": {"Ni 3d": 49, "N 2p": 24, "La 5d": 17, "La 4f": 5, "the rest": 6}, "states_at_the_fermi_level_per_eV_per_atom_of_its_element": {"La 5d": 0.16, "La 4f": 0.046, "Ni 3d": 0.48, "N 2p": 0.24}}, "ground_state": {"method": "r²SCAN", "program": "our DFT code", "energy_above_hull_meV_per_atom": 89, "magnetic_order": "none"}, "notes_on_the_results": {"notes": ["Within 1.5 eV of the Fermi level the density of states, per eV and atom and averaged over about 0.1 eV, is highest (1.44) at −1.45 eV. It stays above half of that from −2.63 to −1.18 eV, which reaches beyond those 1.5 eV. Within 1.5 eV of the Fermi level it is lowest (0.25) at +0.10 eV."]}, "run_times": {"this_property": ["Our DFT code, r²SCAN single point with density of states (6 atoms, 500 k-points, 2,916-point k-mesh for the density of states): 33 s on 4 vCPUs (AMD EPYC)."]}}